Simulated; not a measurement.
{"formula": "YZrCu3", "space_group": "Cmcm", "property": "magnetic ground state among collinear orders", "method": {"name": "r²SCAN", "program": "dft", "known_error": "On metals with no moment on V to Ni or in an f shell in our tests, it told rightly whether a magnet has a net moment or is an antiferromagnet in 4 of 7, gave moments to 7 of 18 that have no magnetic order, and made weak magnets' moments several times too large. Its competing phases and elements may have used any of our builds. Put on one zero, their energies agreed within 0.13 meV per atom in nine of ten, but about one magnetic run in fifty ended in another state."}, "notes": ["The moments are spins alone, and a site's is that within a sphere whose radius is about 0.4 of its atom's shortest bond.", "A label such as Cu3 counts that element's sites, in the structure's order.", "The polarisation is averaged over about 0.1 eV."], "caution": "Some of these results are doubtful; see the notes after them.", "structure": {"cell": {"a": 3.44, "b": 24.824, "c": 4.171}, "sites": [["Y", "4c", 0, 0.0756, 0.25], ["Zr", "4c", 0, 0.7906, 0.25], ["Cu", "4c", 0, 0.377, 0.25], ["Cu", "4c", 0, 0.4755, 0.25], ["Cu", "4c", 0, 0.6783, 0.25]], "relaxed_in": "r²SCAN", "starting_structure": "a calculated one from the Alexandria database"}, "values": {"magnetic_order": "ferromagnetic", "kind_of_order_is_decided_in_this_method": false, "net_moment_μB_per_formula_unit": 0.33, "magnetisation_T": 0.043, "site_moments_μB": {"Zr": 0.13, "Cu3": 0.03}, "spin_polarisation_at_fermi_level_percent": 12, "list_of_orders": [{"order": "parallel spins", "energy_meV_per_magnetic_atom": 0}, {"order": "no moments", "energy_meV_per_magnetic_atom": 6.0}]}, "ground_state": {"method": "r²SCAN", "program": "dft", "energy_above_hull_meV_per_atom": 33}, "notes_on_the_results": {"notes": ["By their coarse meshes of k-points, the list's energies can be several meV off.", "The magnetic order is undecided, since the lowest states are too close to rank with confidence. One of them has no moments, and the values are for another. DFT often gives a metal weak moments that the real one lacks, so this one's may not be real.", "No state is clearly lower than this one, of those found from seven collinear starts. The list's distances and energies, per Zr, are from rougher runs with fewer k-points, on the structure relaxed from parallel spins. With the two compared states relaxed and with the full k-points, the best other state lies 3.6 meV per Zr higher. One rougher run, whose opposed spins are slight within the atomic spheres, ended 1.2 meV per Zr above parallel spins, and isn't counted among the other states."]}}